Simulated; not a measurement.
{"formula": "Sn5O6", "space_group": "P2_1/c", "property": "band gap under pressure", "method": {"name": "r²SCAN+rVV10, from cells of slightly less and more volume with the shape and atoms relaxed, at 0 K", "program": "dft", "known_error": "In our tests of r²SCAN on nine mostly stiff crystals without moments, the gap's dE/d ln V was on average 1.0 eV from the measured one and its dE/dP 7 meV per GPa, though a soft crystal's error per GPa can be many times that."}, "notes": ["Its molecules, chains or layers are only weakly bound to one another, so the modulus, and any slope per GPa, is rough.", "The slopes leave out spin–orbit coupling, which can change them.", "The remaining notes are on the crystal's structure and ground state.", "The gap in r²SCAN+rVV10 is typically 20 to 30% too narrow, by our tests."], "structure": {"cell": {"a": 13.536, "b": 4.845, "c": 5.771, "beta": 91.93}, "sites": [["Sn", "2a", 0, 0, 0], ["Sn", "4e", 0.1954, 0.0015, 0.345], ["Sn", "4e", 0.4009, -0.0014, 0.8217], ["O", "4e", 0.0578, 0.1981, 0.2908], ["O", "4e", 0.1386, 0.6808, 0.5363], ["O", "4e", 0.4573, 0.1853, 0.1266]], "relaxed_in": "r²SCAN+rVV10", "starting_structure": "a calculated one from the Materials Project"}, "values": {"gap_slope_with_pressure_meV_per_GPa": -214, "gap_slope_with_log_volume_eV": 5.95, "least_direct_gap_slope_with_log_volume_eV": 4.44, "hydrostatic_bulk_modulus_GPa": 27.7}, "ground_state": {"method": "r²SCAN+rVV10", "program": "dft", "energy_above_hull_meV_per_atom": 38, "band_gap_eV": 1.74, "band_gap_with_spin_orbit_eV": 1.74, "magnetic_order": "none"}, "notes_on_the_results": {"notes": ["With 2% less and more volume (steps of 0.02 in ln V), and the shape and atoms relaxed, the pressure changes by +0.62 and −0.49 GPa, which is a bulk modulus of 27.7 GPa. Each 1% of volume changes a by 0.66%, b by 0.29% and c by 0.04%, and the angles too.", "The r²SCAN+rVV10 gap changes by −118 meV when squeezed and by +120 meV when stretched, so dE/d ln V is 5.95 eV and dE/dP is −214.5 meV per GPa.", "The least direct gap changes by −85 meV when squeezed and by +92 meV when stretched, so its dE/d ln V is 4.44 eV and its dE/dP is −160.1 meV per GPa."]}, "run_times": {"this_property": ["r²SCAN+rVV10 relaxation in a fixed cell, 9 runs (22 atoms, 100 k-points): from 17 s (1 step) to 48 s (5 steps) on 16 vCPUs (AMD EPYC), summing to 3.9 min.", "r²SCAN+rVV10 single point with band energies, 3 runs (22 atoms, 24 k-points, bands at 57 k-points): 13 to 17 s each on 16 vCPUs (AMD EPYC), summing to 46 s.", "Together these used 75 vCPU-minutes."]}}